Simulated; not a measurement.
{"formula": "TeO2", "space_group": "Ima2", "property": "surface energy and band edges", "of": {"face": "(1 1 0)", "termination": "O, with Te at 0.19 Å beneath it as cut"}, "method": {"name": "r²SCAN on a slab, with HSE06 for the band edges that are marked so", "program": "dft", "known_error": "In our tests on ten faces, ionisation energies were on average 0.4 eV off in HSE06 and 0.8 in r²SCAN, and up to 1.1 and 1.7 too low (MgO), and seven faces' affinities 0.3 and 0.4 eV off on average, and up to 0.9 and 1.2; the surface energy is untested."}, "notes": ["The cut breaks 6.0 Te–O (1.89 Å) bonds per nm², for the two new faces together.", "The slab is bare and stoichiometric. A learned potential (PET-OMat) chose its cut and starting positions, from which r²SCAN relaxed it, with its middle held. A reconstruction may have been missed.", "The remaining notes are on the crystal's structure and ground state.", "The gap in r²SCAN is typically 20 to 30% too narrow, by our tests.", "With spin–orbit coupling a gap in r²SCAN is usually too narrow, so it needn't be nearer the real one than the gap without."], "caution": "Some of these results are doubtful; see the notes after them.", "structure": {"cell": {"a": 6.885, "b": 13.096, "c": 4.502}, "sites": [["Te", "4b", 0.25, 0.127, 0], ["Te", "4b", 0.25, 0.6437, 0.2071], ["O", "4b", 0.25, 0.5146, 0.517], ["O", "4b", 0.25, 0.7048, 0.5908], ["O", "8c", 0.0556, 0.148, 0.7104]], "relaxed_in": "r²SCAN", "starting_structure": "a calculated one from the Alexandria database", "slab": {"atoms": 36, "thickness_A": 18.3, "surface_cell": {"a": 4.5, "b": 7.73, "gamma": 73.1}}}, "values": {"surface_energy_J_per_m2": 0.42, "ionisation_energy_eV": 6.44, "electron_affinity_eV": 3.23, "ionisation_energy_hse06_eV": 6.92, "electron_affinity_hse06_eV": 2.98, "gap_at_face_eV": 3.22, "tensile_surface_stress_averaged_over_directions_N_per_m": 0.9, "outer_atoms_move_out_from_slab_middle_A": {"O": -0.23}}, "ground_state": {"method": "r²SCAN", "program": "dft", "energy_above_hull_meV_per_atom": 35, "magnetic_order": "none"}, "notes_on_the_results": {"notes": ["Relaxing forms new Te–O bonds of 1.95 Å in place of severed ones.", "It moves O atoms by up to 2.7 Å, so the values are of a face that has rearranged, and may no longer end as it was cut.", "The values leave out spin–orbit coupling, which takes the crystal's gap from 3.22 to 3.07 eV, and can move both band edges.", "The remaining notes are on the crystal's structure and ground state.", "The crystal lies 35 meV per atom above another structure of this formula, a measured one (COD 1520934) in space group P2_12_12_1.", "Another structure of this formula, a measured one (COD 1530871) in space group P4_32_12, lies 34 meV per atom below the crystal."]}, "run_times": {"this_property": ["The learned potential PET-OMat, first guess at the structure, which DFT may not use (12 atoms): 11 s on 4 vCPUs (Intel Xeon).", "The learned potential PET-OMat, screening and relaxations of candidate slabs, 4 runs (at most 128 atoms): from 1.8 min (1 face) to 9.5 min (13 faces) on 16 vCPUs (AMD EPYC), summing to 19 min.", "r²SCAN relaxation in a fixed cell, 6 runs (cell with vacuum): from 10 s (24 atoms, 12 k-points, 6 steps) to 34 s (36 atoms, 16 k-points, 11 steps) on 16 vCPUs, summing to 2.1 min.", "r²SCAN single point, 12 runs: from 9 s (12 atoms, 54 k-points) to 47 s (36 atoms, 15 k-points, cell with vacuum) on 4 vCPUs, summing to 5.0 min.", "r²SCAN single point, 14 runs: from 14 s (12 atoms, 1,024 k-points) to 20 min (192 atoms, 20 k-points, cell with vacuum) on 16 vCPUs, summing to 49 min.", "r²SCAN single point with band energies, 3 runs (36 atoms, 15 k-points, cell with vacuum): from 26 s (bands at 26 k-points) to 46 s (bands at 22 k-points) on 16 vCPUs, summing to 1.9 min.", "r²SCAN single point with band energies, 2 runs (12 atoms, bands at 1 k-point): 5 s (32 k-points) and 5 s (45 k-points) on 4 vCPUs (AMD EPYC).", "HSE06 single point with band energies (12 atoms, 32 k-points, bands at 5 k-points): 14 s on 16 vCPUs (AMD EPYC).", "HSE06 single point, 2 runs (24 atoms, cell with vacuum): 17 s (6 k-points) and 47 s (9 k-points) on 16 vCPUs.", "Together these used 20 vCPU-hours.", "These runs were for 7 cuts of its faces together."]}}